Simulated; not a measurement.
{"formula": "Sc5HfN6", "space_group": "C2/m", "property": "relaxed structure and formation energy", "method": {"name": "r²SCAN", "program": "dft", "known_error": "On compounds other than oxides and halides in our tests, it missed measured formation enthalpies by 0.06 eV per atom and volumes by 1.6% on average. Its competing phases and elements may have used one too. Put on one zero, their energies agreed within 0.13 meV per atom in nine of ten, but about one magnetic run in fifty ended in another state."}, "notes": ["A learned potential took the relaxation's first steps, and DFT finished it. No distortion of lower symmetry was looked for, except any that an order of spins or orbitals brings, so the crystal may be unstable against one.", "The values with spin–orbit coupling rest on a further run, with no atom moved. All the others leave it out.", "The hull is built from a list of measured and predicted phases of these elements, in the same method. Most of those were relaxed by a learned potential and then loosely by DFT, which in a few left the potential's cell as it was.", "In our tests the cohesive energies of 22 transition metals missed by 0.4 eV per atom on average, and a compound carries its elements' errors in proportion.", "The states at the Fermi level are averaged over about 0.1 eV.", "A label such as Sc1 counts that element's sites, in the structure's order.", "The formation energy is relative to hcp Sc (ferromagnetic in r²SCAN, unlike the real metal; the moments lower it by about 40 meV per atom), hcp Hf and N₂ molecules.", "Our list of phases has no other structure of this formula, so none was compared."], "structure": {"cell": {"a": 5.51, "b": 9.543, "c": 5.509, "beta": 109.48}, "sites": [["Sc", "2a", 0, 0, 0], ["Sc", "4g", 0, 0.3322, 0], ["Sc", "4h", 0, 0.1663, 0.5], ["Hf", "2d", 0, 0.5, 0.5], ["N", "4i", 0.2535, 0, 0.7471], ["N", "8j", 0.247, 0.3354, 0.7477]], "relaxed_in": "r²SCAN", "before_relaxation": {"source": "a calculated one from the Alexandria database", "space_group": "C2/m", "cell": {"a": 5.534, "b": 9.579, "c": 5.535, "beta": 109.47}, "sites": [["Sc", "2a", 0, 0, 0], ["Sc", "4g", 0, 0.3322, 0], ["Sc", "4h", 0, 0.1663, 0.5], ["Hf", "2d", 0, 0.5, 0.5], ["N", "4i", 0.2537, 0, 0.7469], ["N", "8j", 0.2469, 0.3356, 0.7476]]}}, "values": {"formation_energy_eV_per_atom": -2.196, "energy_above_hull_meV_per_atom": 0, "cohesive_energy_eV_per_atom": 6.8, "band_gap_eV": 0.0, "states_at_fermi_level_per_eV_per_atom": 0.13, "unenhanced_sommerfeld_coefficient_mJ_per_K2_per_mol_of_atoms": 0.3, "density_g_per_cm3": 5.93, "volume_Å3_per_atom": 11.38, "magnetic_order": "none", "formation_energy_with_spin_orbit_eV_per_atom": -2.196, "band_gap_with_spin_orbit_eV": 0.0, "states_at_fermi_level_with_spin_orbit_per_eV_per_atom": 0.13, "dimensions_of_bonding": 3, "is_polar": false, "nearest_neighbours_Å": {"Hf–N": 2.22, "Sc–N": 2.25}, "neighbours": {"Sc1": "6 N (4 at 2.25 and 2 at 2.28 Å), 10 Sc (2 at 3.17, 4 at 3.18 and 4 at 3.19 Å) and 2 Hf at 3.18 Å [ScN₆ octahedron]", "Sc2": "6 N (2 at 2.25, 2 at 2.26 and 2 at 2.27 Å), 10 Sc at 3.17 to 3.20 Å and 2 Hf at 3.19 Å [ScN₆ octahedron]", "Sc3": "6 N at 2.25 Å, 9 Sc (1 at 3.17 and 8 at 3.18 Å) and 3 Hf at 3.18 Å [ScN₆ octahedron]", "Hf": "6 N at 2.22 Å and 12 Sc (8 at 3.18 and 4 at 3.19 Å) [HfN₆ octahedron]", "N1": "1 Hf at 2.22 Å and 5 Sc (2 at 2.25, 2 at 2.26 and 1 at 2.28 Å)", "N2": "1 Hf at 2.22 Å and 5 Sc (4 at 2.25 and 1 at 2.27 Å)"}, "lowest_mixture_of_other_formulas": [{"formula": "Sc4HfN5", "space_group": "Immm", "share_of_atoms": 0.833, "formation_energy_eV_per_atom": -2.185, "structure_is_from": "Alexandria"}, {"formula": "ScN", "space_group": "Fm-3m", "share_of_atoms": 0.167, "formation_energy_eV_per_atom": -2.18, "structure_is_from": "the Materials Project"}], "energy_above_that_mixture_meV_per_atom": -12}, "notes_on_the_results": {"notes": ["The relaxed crystal is itself among the listed phases, one from Alexandria.", "No lower state came from starting with parallel spins."]}, "run_times": {"relaxation_and_ground_state": ["The learned potential PET-MAD, first guess at the structure, which DFT may not use (12 atoms): 10 s on 4 vCPUs (Intel Xeon).", "r²SCAN single point, 2 runs (12 atoms): 12 s (4×4×4 k-mesh, spin-polarised) and 14 s (294 k-points, light settings) on 4 vCPUs (AMD EPYC).", "r²SCAN single point, 3 runs (12 atoms): from 8 s (9×9×9 k-mesh) to 10 s (294 k-points, spin-polarised, light settings) on 16 vCPUs (AMD EPYC), summing to 28 s.", "r²SCAN relaxation (12 atoms, 288 k-points, 4 steps): 13 s on 16 vCPUs (AMD EPYC).", "r²SCAN single point with band energies (12 atoms, 288 k-points, bands at 476 k-points): 19 s on 16 vCPUs (Intel Xeon).", "r²SCAN single point with density of states (12 atoms, 135 k-points, 1,080-point k-mesh for the density of states): 9 s on 16 vCPUs (AMD EPYC).", "r²SCAN+SOC single point with density of states (12 atoms, 135 k-points, 1,080-point k-mesh for the density of states): 35 s on 16 vCPUs (AMD EPYC).", "Together these used 30 vCPU-minutes."]}}